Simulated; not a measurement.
{"formula": "InSeF", "space_group": "C2/m", "property": "spin–orbit splittings at the band edges", "method": {"name": "r²SCAN with spin–orbit coupling", "program": "dft", "known_error": "In our tests on 11 semiconductors with no atom heavier than tellurium, r²SCAN's split-off energies were typically 5% under the measured ones (in Carrier and Wei, arXiv:cond-mat/0403409), while its gaps are usually too narrow, and its spin splittings have had only one test against measurement (Sakano et al., arXiv:1205.3005)."}, "notes": ["The bands, and so the gap, were made self-consistent with spin–orbit coupling, with no atom moved.", "The crystal has an inversion, which with time reversal keeps every level twofold, so no band's spins are split.", "Coordinates of k are in the reciprocal axes of the conventional cell.", "The remaining notes are on the crystal's structure and ground state.", "The gap in r²SCAN+rVV10 is typically 20 to 30% too narrow, by our tests."], "structure": {"cell": {"a": 12.078, "b": 3.847, "c": 5.948, "beta": 113.59}, "sites": [["In", "4i", 0.227, 0, 0.2445], ["Se", "4i", 0.4064, 0, 0.6829], ["F", "4i", 0.1838, 0, 0.8629]], "relaxed_in": "r²SCAN+rVV10", "starting_structure": "a calculated one from the Alexandria database"}, "values": {"r²SCAN_gap_without_the_coupling_eV": 1.4, "r²SCAN_gap_with_the_coupling_eV": 1.4, "valence_top_at": "zone-boundary point k = (1, 0, 0)", "conduction_bottom_at": "Γ", "valence_spin_splitting_meV": 0, "valence_spin_splitting_coefficient_α_eV_Å": 0, "conduction_spin_splitting_meV": 0, "conduction_spin_splitting_coefficient_α_eV_Å": 0}, "ground_state": {"method": "r²SCAN+rVV10", "program": "dft", "energy_above_hull_meV_per_atom": 38, "magnetic_order": "none"}, "notes_on_the_results": {"notes": ["Without the coupling, neither edge is a threefold level that lies clear of the other bands, so no split-off energy is given.", "The remaining notes are on the crystal's structure and ground state.", "The crystal's relaxation began in space group P-1 with 6 atoms in the primitive cell, and ended within 0.03 Å of the higher symmetry of space group C2/m."]}, "run_times": {"this_property": ["r²SCAN single point (6 atoms, 80 k-points): 7 s on 4 vCPUs (AMD EPYC).", "r²SCAN single point (6 atoms, 360 k-points): 3 s on one H100 GPU.", "r²SCAN single point with band energies (6 atoms, 80 k-points, bands at 250 k-points): 10 s on 16 vCPUs (AMD EPYC).", "r²SCAN single point with band energies, 3 runs (6 atoms, 80 k-points): from 7 s (bands at 15 k-points) to 11 s (bands at 29 k-points) on 4 vCPUs (Intel Xeon), summing to 26 s.", "r²SCAN+SOC single point with band energies (6 atoms, 80 k-points, with a search for the band edges over many further k-points): 9 s on 16 vCPUs (AMD EPYC).", "Together these used 7.3 vCPU-minutes and 3 s of an H100."]}}